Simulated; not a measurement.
{"formula": "Ca3Pt2Ag", "space_group": "P4/mmm", "property": "relaxed structure and formation energy", "method": {"name": "r²SCAN", "program": "our DFT code", "known_error": "On alloys and other crystals with few anions or none in our tests, it missed measured formation enthalpies by 0.05 eV per atom and volumes by 1.5% on average. Its competing phases and elements may have used any of our builds. Put on one zero, their energies agreed within 0.13 meV per atom in nine of ten, but about one magnetic run in fifty ended in another state."}, "notes": ["A learned potential took the relaxation's first steps, and DFT finished it. No distortion of lower symmetry was looked for, except any that an order of spins or orbitals brings, so the crystal may be unstable against one.", "The values with spin–orbit coupling rest on a further run, with no atom moved. All the others leave it out. In our tests on six compounds, our DFT code and VASP differed by 0.01 eV per atom on average in the coupling's effect on the formation energy.", "The hull is built from a list of measured and predicted phases of these elements, in the same method. Most of those were relaxed by a learned potential and then loosely by DFT, which in a few left the potential's cell as it was.", "In our tests the cohesive energies of 22 transition metals missed by 0.4 eV per atom on average, and a compound carries its elements' errors in proportion.", "The states at the Fermi level are averaged over about 0.1 eV.", "A label such as Ca1 counts that element's sites, in the structure's order.", "The formation energy is relative to fcc Ca, fcc Pt and fcc Ag.", "Our list of phases has no other structure of this formula, so none was compared."], "structure": {"cell": {"a": 3.527, "c": 10.705}, "sites": [["Ca", "1a", 0, 0, 0], ["Ca", "2g", 0, 0, 0.3139], ["Pt", "2h", 0.5, 0.5, 0.161], ["Ag", "1d", 0.5, 0.5, 0.5]], "relaxed_in": "r²SCAN", "before_relaxation": {"source": "a calculated one from the Alexandria database", "space_group": "P4/mmm", "cell": {"a": 3.536, "c": 10.935}, "sites": [["Ca", "1a", 0, 0, 0], ["Ca", "2g", 0, 0, 0.3105], ["Pt", "2h", 0.5, 0.5, 0.1603], ["Ag", "1d", 0.5, 0.5, 0.5]]}}, "values": {"formation_energy_eV_per_atom": -0.746, "energy_above_hull_meV_per_atom": 35, "cohesive_energy_eV_per_atom": 4.16, "band_gap_eV": 0.0, "states_at_fermi_level_per_eV_per_atom": 0.27, "unenhanced_sommerfeld_coefficient_mJ_per_K2_per_mol_of_atoms": 0.65, "density_g_per_cm3": 7.71, "volume_Å3_per_atom": 22.19, "magnetic_order": "none", "formation_energy_with_spin_orbit_eV_per_atom": -0.701, "band_gap_with_spin_orbit_eV": 0.0, "states_at_fermi_level_with_spin_orbit_per_eV_per_atom": 0.3, "dimensions_of_bonding": 3, "is_polar": false, "nearest_neighbours_Å": {"Ca–Pt": 2.98, "Ca–Ag": 3.19}, "neighbours": {"Ca1": "8 Pt at 3.03 Å and 6 Ca (2 at 3.36 and 4 at 3.53 Å)", "Ca2": "4 Pt at 2.98 Å, 4 Ag at 3.19 Å and 5 Ca (1 at 3.36 and 4 at 3.53 Å)", "Pt": "8 Ca (4 at 2.98 and 4 at 3.03 Å), 5 Pt (1 at 3.45 and 4 at 3.53 Å) and 1 Ag at 3.63 Å", "Ag": "8 Ca at 3.19 Å, 4 Ag at 3.53 Å and 2 Pt at 3.63 Å"}, "lowest_mixture_of_other_formulas": [{"formula": "Ca2PtAg", "space_group": "P2_1/m", "share_of_atoms": 0.444, "formation_energy_eV_per_atom": -0.675, "structure_is_from": "Alexandria"}, {"formula": "Ca3Pt2", "space_group": "R-3", "share_of_atoms": 0.278, "formation_energy_eV_per_atom": -0.911, "structure_is_from": "the Materials Project"}, {"formula": "Ca2Pt2Ag", "space_group": "Immm", "share_of_atoms": 0.278, "formation_energy_eV_per_atom": -0.82, "structure_is_by_analogy": true}], "energy_above_that_mixture_meV_per_atom": 35}, "notes_on_the_results": {"notes": ["No lower state came from starting with parallel spins."]}, "run_times": {"relaxation_and_ground_state": ["The learned potential PET-MAD, first guess at the structure, which DFT may not use (6 atoms): 20 s on 4 vCPUs (AMD EPYC).", "Our DFT code, r²SCAN single point, 5 runs (6 atoms): from 8 s (100 k-points, spin-polarised) to 14 s (256 k-points, spin-polarised, light settings) on 4 vCPUs (AMD EPYC), summing to 54 s.", "Our DFT code, r²SCAN relaxation (6 atoms, 288 k-points, 5 steps): 14 s on 4 vCPUs (AMD EPYC).", "Our DFT code, r²SCAN single point with band energies (6 atoms, 324 k-points, bands at 175 k-points): 15 s on 4 vCPUs (AMD EPYC).", "Our DFT code, r²SCAN single point with density of states (6 atoms, 128 k-points, 1,024-point k-mesh for the density of states): 15 s on 4 vCPUs (AMD EPYC).", "Our DFT code, r²SCAN+SOC single point with density of states (6 atoms, 128 k-points, 1,024-point k-mesh for the density of states): 15 s on 16 vCPUs (AMD EPYC).", "Together these used 12 vCPU-minutes."]}}